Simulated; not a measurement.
{"formula": "FeRhPtZn", "space_group": "F-43m", "property": "plasma frequency and Fermi velocity", "method": {"name": "r²SCAN", "program": "Our DFT code and BoltzTraP2 26.3.1", "known_error": "In our tests on 28 metals, its plasma frequencies missed the measured ones by 13% in the median and were mostly too high, most of all in the magnets Fe and FeSn, at 1.7 and 2.6 times the measured."}, "notes": ["BoltzTraP2 interpolated the bands from 145 irreducible k-points. The sums over the Fermi surface are at 300 K, without spin–orbit coupling. The plasma frequency is Drude's, unscreened. All electrons are taken to have one mean free path λ, which isn't calculated. Correlations that make electrons heavier are left out.", "These are the figures of the magnetic order that is given, and can change much with that order.", "The remaining notes are on the crystal's structure and ground state.", "r²SCAN puts the magnetic metals Cr, Fe and Co too low in energy beside many of their compounds, so one that has been made can seem unstable, most of all where that element is among its competing phases.", "r²SCAN can give a metal moments that are too large, or that the real one lacks, and can choose the wrong order."], "caution": "The crystal's structure or ground state is in some doubt; see the notes after the results.", "structure": {"cell": {"a": 6.028}, "sites": [["Fe", "4a", 0, 0, 0], ["Rh", "4c", 0.25, 0.25, 0.25], ["Pt", "4d", 0.75, 0.75, 0.75], ["Zn", "4b", 0.5, 0.5, 0.5]], "relaxed_in": "r²SCAN", "starting_structure": "a calculated one from the Alexandria database"}, "values": {"plasma_frequency_eV": 4.88, "rms_fermi_velocity_1e5_m_per_s": 3.86, "resistivity_times_mean_free_path_1e-16_ohm_m2": 12.4, "spin_polarisation_of_current_percent": 69}, "ground_state": {"method": "r²SCAN", "program": "our DFT code", "energy_above_hull_meV_per_atom": 17, "magnetic_order": "ferromagnetic"}, "repeats": [{"of": "a sum over the Fermi surface", "report": ["Fermi surface at 300 K, on the structure that our DFT code relaxed, by BoltzTraP2 on VASP's bands in r²SCAN without spin–orbit coupling.", "The plasma frequency is 4.88 eV in all directions. The root-mean-square velocity is 3.86 × 10⁵ m/s.", "With one mean free path for all electrons, the resistivity times that path is 12.4 × 10⁻¹⁶ Ω m² in all directions.", "The mean plasma frequency is 4.47 eV for the majority spin and 1.95 eV for the minority spin, which add in squares. In this sum the two have 0.12 and 0.72 states per eV and atom, with root-mean-square velocities of 9.52 and 1.66 × 10⁵ m/s. With one relaxation time, the current's spin polarisation is 68%, in favour of the majority spin.", "Each run chooses its own uniform k-mesh, which here has 4,096 points, so part of any difference from another run may be the mesh's."], "run_times": {"this_calculation": ["BoltzTraP2, band interpolation and Boltzmann transport, 2 runs (4 atoms, 9 bands): 17 s (145 irreducible k-points) and 20 s (56 irreducible k-points) on 4 vCPUs (AMD EPYC)."]}}], "notes_on_the_results": {"notes": ["The mean plasma frequency is 4.48 eV for the majority spin and 1.94 eV for the minority spin, which add in squares. In these sums the two spins have 0.12 and 0.72 states per eV and atom, with root-mean-square velocities of 9.46 and 1.65 × 10⁵ m/s. With one relaxation time, the current's spin polarisation is 69%, in favour of the majority spin.", "The remaining notes are on the crystal's structure and ground state.", "Spin–orbit coupling takes the ground state's density of states at the Fermi level from 0.83 to 0.65 per eV per atom. So large a change may come from a sharp peak, and is then unreliable."]}, "run_times": {"this_property": ["Our DFT code, r²SCAN single point with band energies, 3 runs (4 atoms, 16×16×16 k-mesh, spin-polarised): from 24 s (bands at 56 k-points) to 43 s (bands at 320 k-points) on 4 vCPUs (AMD EPYC), summing to 95 s.", "BoltzTraP2, band interpolation and Boltzmann transport, 2 runs (4 atoms, 9 bands): 17 s (145 irreducible k-points) and 24 s (56 irreducible k-points) on 4 vCPUs (AMD EPYC).", "Together these used 9.1 vCPU-minutes."]}}